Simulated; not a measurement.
{"formula": "BaNb(PO4)2", "space_group": "C2/m", "property": "orbital make-up of the electronic states", "method": {"name": "r²SCAN, with Löwdin's projections of the states", "program": "our DFT code", "known_error": "In our tests on 61 crystals, our DFT code and VASP agreed within 0.05 eV on a centre and 1 point on a share nine times in ten, but another choice of orbitals often changes a share by 10 to 60% of itself, and typically moves a centre by 0.1 eV, or by 0.3 for an early metal's d and 0.7 for a metal's p."}, "notes": ["Our DFT code projects the states on free atoms' orbitals, made orthogonal by Löwdin's method, and our own script averages over energy, so counts and shares are approximate.", "A shell's centre is the mean energy of the middle 80% of its filled states, over all its element's atoms, and its marks are the means around their 10% and 90% points. Its count includes its share of the bonds, so a formally empty shell has one too.", "What a shell has below the lowest energy that is counted, as in the 2s bands of N, O and F, is left out, so its count can be short.", "Energies are from the valence-band top, and states are counted down to −12 eV, or −17 for Ba 5p. A shell may have gaps between its marks, so its centre is a mean and needn't be a level. Weight in a distant band can pull a mark far out, and the centre too.", "The shares of the highest filled and the lowest empty state are means over any states that are degenerate with them. Those within 0.3 eV can differ, since a flatter band nearby can outweigh that state.", "The rest of the states lies in shells that aren't named, such as most elements' outer s, or in no orbital, as between the atoms. Most metals' empty p shells aren't projected on, so their neighbours' counts and shares take in part of that weight.", "The empty d shell of Ba is projected on for the shares, and not for the counts.", "The d shell of Ba is wide enough to take in part of the neighbours' states, so its weight in the filled states can be too high.", "These states are calculated without spin–orbit coupling, which would split Ba 5p.", "The remaining notes are on the crystal's structure and ground state.", "r²SCAN can choose the wrong magnetic order, or give one to a crystal that really has none."], "caution": "The crystal's structure or ground state is in some doubt; see the notes after the results.", "values": {"filled_shells": {"Ba 5p": {"electrons_per_atom": 6.0, "centre_eV": -13.15, "lower_mark_eV": -13.3, "upper_mark_eV": -12.2}, "Nb 4d": {"electrons_per_atom": 2.8, "centre_eV": -5.16, "lower_mark_eV": -10.1, "upper_mark_eV": 0.0}, "P 3p": {"electrons_per_atom": 1.0, "centre_eV": -7.91, "lower_mark_eV": -9.3, "upper_mark_eV": -5.2}, "O 2p": {"electrons_per_atom": 5.0, "centre_eV": -5.68, "lower_mark_eV": -9.1, "upper_mark_eV": -3.6}}, "shares_within_0.3_eV_of_the_valence_band_top_percent": {"Nb 4d": 77, "O 2p": 16, "P 3p": 2, "Ba 5d": 1, "the rest": 4}, "shares_within_0.3_eV_of_the_conduction_band_bottom_percent": {"Nb 4d": 74, "O 2p": 18, "P 3p": 3, "the rest": 5}, "shares_of_the_highest_filled_state_percent": {"Nb 4d": 76, "O 2p": 17, "P 3p": 2, "the rest": 4}, "shares_of_the_lowest_empty_state_percent": {"Nb 4d": 72, "O 2p": 15, "P 3p": 5, "the rest": 8}}, "structure": {"cell": {"a": 8.402, "b": 5.304, "c": 7.913, "beta": 95.05}, "sites": [["Ba", "2a", 0, 0, 0], ["Nb", "2c", 0, 0, 0.5], ["P", "4i", 0.3668, 0, 0.7167], ["O", "4i", 0.2285, 0, 0.5732], ["O", "4i", 0.3106, 0, 0.8927], ["O", "8j", 0.0331, 0.2607, 0.3081]], "relaxed_in": "r²SCAN", "starting_structure": "a calculated one, made by putting other elements into a structure from the Materials Project or the Crystallography Open Database and relaxing it with the learned potential PET-OMat"}, "ground_state": {"method": "r²SCAN", "program": "our DFT code", "energy_above_hull_meV_per_atom": 13, "magnetic_order": "antiferromagnetic"}, "notes_on_the_results": {"notes": ["The highest energy at which Ba 5p holds most of the states is −13.06 eV, and the next band begins 1.50 eV above that.", "The remaining notes are on the crystal's structure and ground state.", "Without a U, the gap in r²SCAN of a compound with moments on an open d shell can be several times too narrow."]}, "run_times": {"this_property": ["Our DFT code, r²SCAN single point with density of states, 2 runs (24 atoms, 96 k-points, 588-point k-mesh for the density of states, spin-polarised): 1.8 to 2.0 min each on 16 vCPUs (AMD EPYC).", "Of these, the runs added for the analysis of the shells (methods run: r²SCAN) used 29 vCPU-minutes.", "Of these, the runs added for the analysis of the band edges (methods run: r²SCAN) used 32 vCPU-minutes.", "A calculation may also rest on runs that weren't added for it."]}}